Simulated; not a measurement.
{"material": "amorphous As₄₅Ge₂₀Se₃₅", "nominal_atomic_percent": {"As": 45.0, "Ge": 20.0, "Se": 35.0}, "how_its_cells_were_made": "A learned potential (a NEP) cooled 6 melts of about 100 atoms (starting temperature 1200 K) at 0.7 K/ps, under 0.3 GPa, and another, PET-MAD, annealed them. VASP, in r²SCAN+rVV10 without spin, then relaxed each glass's atoms and volume at 0 K. The melts were cooled under a load, which was chosen to bring six trial glasses near their measured densities. So fast a quench leaves more disorder than a real glass has, and the composition may really crystallise or unmix.", "cells": 6, "density": {"method": "The volume that VASP's r²SCAN+rVV10 gave after the learned potential's quench.", "known_error": "It was about 4% under the measured density in 32 chalcogenide glasses and films.", "g_per_cm3": 4.62}, "thermal_conductivity": {"method": "Calculated by the harmonic theory of Allen and Feldman, in r²SCAN+rVV10 without spin, by our plane-wave PAW DFT code. That relaxed each cell's atoms again at its volume, to 0.003 eV/Å, and found its force constants by perturbation theory, at 300 eV and Γ. They were interpolated to 4×4×4 wavevectors, with the long-ranged forces of the Born charges. A mode's diffusivity sums its couplings to the others by the heat flux, and we gave that sum's delta function a Gaussian's standard deviation of 0.43 to 0.48 meV, which is four spacings of the lower half of the modes. The modes have Bose–Einstein statistics, and the structure is frozen at every temperature. Anharmonicity, the long free paths of sound waves, any electrons' heat and a film's interfaces are left out.", "known_error": "It usually reads low, and it failed its check on changes. For about 35 chalcogenide glasses and films at room temperature, it gave a median of about 0.75 of the measured value, and 0.6 to 1.15 for eight in ten. Most bulk selenides read about 0.7, as did Ge₂Sb₂Te₅, the best-measured film, while one laboratory's films and two Te-rich glasses mostly read high. It followed the changes among bulk Ge–Ga–Se glasses, but among like tellurides it did worse than assuming none. Other temperatures are unchecked, and many such glasses soften or crystallise below 600 K.", "numerical_tests": "In tests on about ten chalcogenide cells, another k-point moved the value at 300 K by up to 4%, and the recommended 500 eV by about 1% at most. Leaving out the Born charges' forces lowered it by 2 to 6%. VASP's force constants, with our own sum, gave 7% more in one cell. Twice the atoms moved GeSe₂'s by −1 ± 3%.", "at_300_k_w_per_m_k": 0.171, "its_standard_error_over_the_cells": 0.006, "by_cell_at_300_k_w_per_m_k": {"1": 0.145, "2": 0.17, "3": 0.18, "4": 0.169, "5": 0.184, "6": 0.177}, "thermal_diffusivity_at_300_k_mm2_per_s": 0.119, "by_temperature_w_per_m_k": {"100 K": 0.152, "150 K": 0.163, "200 K": 0.167, "250 K": 0.169, "300 K": 0.171, "400 K": 0.172, "500 K": 0.173, "600 K": 0.173}}, "minimum_thermal_conductivity": {"method": "Cahill and Pohl's formula, for comparison, with the speeds of sound from Voigt's averages of VASP's r²SCAN+rVV10 elastic constants. For those a learned potential proposed how the ions follow a strain.", "known_error": "It reads high. For about 35 chalcogenides, the value at 300 K was a median 1.3 times the measured one, and 1.1 to 2.1 for eight in ten. Such cells' Young's moduli average about 14% under the measured ones, so the speeds are probably a little low.", "longitudinal_and_transverse_speeds_km_per_s": [2.6, 1.42], "at_300_k_w_per_m_k": 0.33, "at_high_temperature_w_per_m_k": 0.34}, "thermodynamics": {"method": "Our harmonic sums over the same r²SCAN+rVV10 modes of our DFT code, at constant volume.", "known_error": "They weren't checked against measurements. They leave out anharmonicity, expansion, the glass transition and the configurational entropy.", "heat_capacity_j_per_g_k": {"100 K": 0.22, "150 K": 0.268, "200 K": 0.291, "250 K": 0.303, "300 K": 0.311, "400 K": 0.318, "500 K": 0.322, "600 K": 0.324}, "vibrational_entropy_at_300_k_j_per_k_and_mole_of_atoms": 38.8, "zero_point_energy_mev_per_atom": 28.3}, "vibrations": {"method": "Our sums over the same harmonic r²SCAN+rVV10 modes and Allen–Feldman diffusivities of our DFT code, with the cells pooled. A participation ratio is 1 where all atoms share a mode's energy equally.", "known_error": "They weren't checked against measurements. In four cells of various glasses, VASP's wavenumbers agreed within about 5 cm⁻¹ (root mean square). So small a cell describes the lowest band poorly, and overstates a localised mode's participation ratio.", "columns": ["per cent of the modes", "their mean diffusivity in mm²/s", "per cent of the conductivity at 300 K", "their mean participation ratio at Γ", "per cent of the infrared intensity at Γ, by the Born charges of every cell"], "by_wavenumber_per_cm": {"0 to 20": [1.5, 0.58, 7.9, 0.34, 0.1], "20 to 40": [6.4, 0.348, 19.7, 0.46, 0.7], "40 to 60": [9.1, 0.253, 20.3, 0.47, 1.6], "60 to 80": [10.2, 0.195, 17.5, 0.46, 2.3], "80 to 100": [9.5, 0.151, 12.6, 0.46, 3.7], "100 to 120": [8.4, 0.113, 8.3, 0.44, 3.6], "120 to 140": [6.1, 0.069, 3.7, 0.33, 2.7], "140 to 160": [2.5, 0.031, 0.7, 0.17, 1.6], "160 to 180": [3.2, 0.021, 0.6, 0.11, 4.4], "180 to 200": [4.6, 0.019, 0.7, 0.12, 8.5], "200 to 220": [6.7, 0.022, 1.2, 0.15, 10.4], "220 to 240": [10.7, 0.029, 2.5, 0.22, 18.6], "240 to 260": [9.6, 0.033, 2.5, 0.21, 18.5], "260 to 280": [6.8, 0.025, 1.3, 0.14, 12.7], "280 to 300": [3.9, 0.015, 0.5, 0.08, 7.5], "300 to 320": [0.8, 0.005, 0.0, 0.04, 3.2]}}, "dielectric_response": {"method": "Perturbation theory in r²SCAN+rVV10 by our DFT code, on one shifted k-point, with the ions' part from the harmonic modes at Γ. One soft mode can dominate that part in a cell, so these are medians over every cell.", "known_error": "These weren't checked against measurements, and defect levels in a quenched cell's gap can inflate them. In 99 chalcogenide cells the electronic constant was a median 6% above that of a method in VASP, and the static one 9%. In every cell, the program warned that the k-points may be too few for this response.", "electronic_dielectric_constant": 10.7, "static_dielectric_constant": 13.7, "mean_born_charges_e": {"As": 0.22, "Ge": 2.13, "Se": -1.46}}, "run_times": ["r²SCAN+rVV10 relaxation, perturbation theory with a field and Allen–Feldman sums in our DFT code, 6 runs (98 to 102 atoms): 721 to 1,161 s each on 16 vCPUs (AMD EPYC)."]}